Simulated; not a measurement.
{"formula": "Sc3PdPt2In3", "space_group": "P-62m", "property": "optical response and colour of a metal", "method": {"name": "r²SCAN", "program": "dft", "known_error": "In our tests on 21 metals, its reflectance near 633 nm missed the measured one by 4 percentage points in the median, but by 19 to 28 in copper, TiN and AuAl₂, and in an earlier test by 38 in VN."}, "notes": ["The spectrum is that of independent particles, without local fields or spin–orbit coupling. The free electrons' damping isn't calculated, but taken as 0.1 eV. The transitions between bands are smeared by 0.1 eV, and their lifetimes, which would smooth peaks and dips, are left out.", "A reflectance is a flat surface's at normal incidence, and the colour is that of its mirror reflection in daylight. They and ε are means over polarisations. The film is free-standing and has that mean ε, and the sunlight is AM1.5G. The sphere is far smaller than the wavelength, and a value for a range is a mean over photon energy.", "The lowest plasmon is taken as the first energy at which ε₁ rises through zero with an ε₂ under 2, or under 5 if that zero is sharp. The strongest peak of energy loss can lie far higher. Over 8 eV ε₁ often grazes zero, so the plasmon can be many eV wide, and another zero could have counted. Its energy hasn't been tested against measurement."], "structure": {"cell": {"a": 7.616, "c": 3.453}, "sites": [["Sc", "3f", 0.403, 0, 0], ["Pd", "1a", 0, 0, 0], ["Pt", "2d", "1/3", "2/3", 0.5], ["In", "3g", 0.7285, 0, 0.5]], "relaxed_in": "r²SCAN", "starting_structure": "a calculated one from the Open Quantum Materials Database"}, "values": {"unscreened_plasma_energy_of_free_electrons_eV": 3.88, "least_unscreened_plasma_energy_over_polarisations_eV": 2.92, "polarisation_of_plasmon_and_onset": "along c", "lowest_plasmon_eV": 11.86, "interband_onset_eV": null, "reflectance_percent": {"450 nm": 47, "550 nm": 57, "633 nm": 57, "650 nm": 57}, "permittivity_at_633_nm": {"ε1": 2.6, "ε2": 27}, "interband_ε2": {"0.5 eV": 21, "0.75 eV": 22, "1 eV": 24, "1.25 eV": 29, "1.5 eV": 22, "2 eV": 27, "3 eV": 13, "5 eV": 8.7}, "colour_CIELAB": {"L*": 80, "a*": 0, "b*": 9, "C*": 9}, "sunlight_absorbed_by_an_opaque_piece_percent": 45, "daylight_through_a_10_nm_film_percent": 22, "width_of_hyperbolic_range_eV": 0.0, "absorption_of_a_small_sphere_in_water_um2_per_um3": {"400 to 700 nm": 16, "700 to 1350 nm": 4.8}, "mean_interband_ε2_from_800_to_2500_nm": 24}, "ground_state": {"method": "r²SCAN", "program": "dft", "energy_above_hull_meV_per_atom": 0, "magnetic_order": "none"}, "notes_on_the_results": {"notes": ["The free electrons' plasma energy is 3.88 eV (2.9 across c and 5.3 along c). The plasmon is given for light polarised along c, where the crystal conducts best. That polarisation's ε₁ first rises through zero at 0.99 eV, but with an ε₂ of 16 that is too damped to count as a plasmon. The lowest zero that is sharp, or has little loss, is the plasmon at 11.86 eV.", "Up to 8 eV, the mean ε₂ of the transitions between bands has a local peak of 29 at 1.2 eV. For light polarised along c, the ε₂ of the transitions between bands is already over 1 at 0.3 eV, the lowest energy that is looked at, so no onset is given. A clear window, in which it stays under 1 just above the plasmon, is looked for only where the plasmon lies under 5 eV.", "At 633 nm, by axis, ε is 5.2 + 32i across c and −2.4 + 18i along c. Depending on the polarisation, it reflects 59% across c and 54% along c, a contrast of 5 points.", "The absorption of a small sphere of it in water has no strong, clear peak between 0.5 and 5 eV, but rises to 61 μm² per μm³ by 5 eV. The sphere's plasmon needs ε₁ near −3.5 and a small ε₂.", "From 1.39 eV to 2.02 eV, ε₁ is negative for one polarisation and positive for another, and that is the widest of several such stretches. But to count as hyperbolic it has to be larger in size than ε₂ in both, and no such range is 0.05 eV wide. Within that stretch it comes nearest at 1.72 eV, where ε is 11 + 26i across c and −5.2 + 21i along c."]}, "run_times": {"this_property": ["r²SCAN single point with independent-particle optics (9 atoms, 468 k-points, 81 empty bands, k·p interpolation between the k-points): 55 min on 4 vCPUs (AMD EPYC)."]}}